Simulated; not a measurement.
{"formula": "RbSn2Br5", "space_group": "I4/mcm", "property": "surface energy and band edges", "of": {"face": "(1 0 2)", "termination": "Sn, with Br at 0.36 Å beneath it as cut"}, "method": {"name": "r²SCAN+rVV10 on a slab, with HSE06 for the band edges that are marked so", "program": "dft", "known_error": "In our tests on ten faces, ionisation energies were on average 0.4 eV off in HSE06 and 0.8 in r²SCAN, and up to 1.1 and 1.7 too low (MgO), and seven faces' affinities 0.3 and 0.4 eV off on average, and up to 0.9 and 1.2; the surface energy is untested."}, "notes": ["The slab is bare and stoichiometric. A learned potential (PET-OMat) chose its cut and starting positions, from which r²SCAN+rVV10 relaxed it, with its middle held. A reconstruction may have been missed.", "The values leave out spin–orbit coupling.", "The remaining notes are on the crystal's structure and ground state.", "The gap of a halide in r²SCAN+rVV10 is typically 25 to 35% too narrow, by our tests."], "structure": {"cell": {"a": 8.355, "c": 14.604}, "sites": [["Rb", "4a", 0, 0, 0.25], ["Sn", "8h", 0.1777, 0.6777, 0], ["Br", "4c", 0, 0, 0], ["Br", "16l", 0.1605, 0.6605, 0.364]], "relaxed_in": "r²SCAN+rVV10", "starting_structure": "a calculated one from the Materials Project", "slab": {"atoms": 96, "thickness_A": 16.5, "surface_cell": {"a": 8.35, "b": 22.19, "gamma": 90.0}}}, "values": {"surface_energy_J_per_m2": 0.2, "ionisation_energy_eV": 6.04, "electron_affinity_eV": 3.49, "ionisation_energy_hse06_eV": 6.32, "electron_affinity_hse06_eV": 3.3, "gap_at_face_eV": 2.54, "tensile_surface_stress_averaged_over_directions_N_per_m": 0.0, "outer_atoms_move_out_from_slab_middle_A": {"Sn": -0.56}}, "ground_state": {"method": "r²SCAN+rVV10", "program": "dft", "energy_above_hull_meV_per_atom": 0, "magnetic_order": "none"}, "notes_on_the_results": {"notes": ["The cut breaks 6.5 Rb–Br (3.55 to 3.65 Å) and 4.3 Sn–Br (2.76 to 3.07 Å) bonds per nm², besides 4.3 Sn–Br (3.46 Å) contacts, for the two new faces together."]}, "run_times": {"this_property": ["The learned potential PET-OMat, first guess at the structure, which DFT may not use (16 atoms): 7 s on 4 vCPUs (AMD EPYC).", "The learned potential PET-OMat, screening and relaxations of candidate slabs, 3 runs (at most 128 atoms): from 74 s (1 face) to 11 min (13 faces) on 16 vCPUs, summing to 14 min.", "r²SCAN+rVV10 relaxation in a fixed cell, 8 runs (cell with vacuum): from 18 s (32 atoms, 4 k-points, 5 steps) to 2.0 min (96 atoms, 4 k-points, 5 steps) on 16 vCPUs, summing to 6.4 min.", "r²SCAN+rVV10 single point, 11 runs: from 14 s (32 atoms, 24 k-points) to 62 s (96 atoms, 6 k-points, cell with vacuum) on 16 vCPUs (AMD EPYC), summing to 5.2 min.", "r²SCAN+rVV10 single point, 4 runs: from 17 s (16 atoms, 36 k-points) to 39 s (32 atoms, 4 k-points, cell with vacuum) on 4 vCPUs, summing to 1.8 min.", "r²SCAN+rVV10 single point with band energies, 4 runs (cell with vacuum): from 32 s (48 atoms, 9 k-points, bands at 11 k-points) to 2.3 min (96 atoms, 6 k-points, bands at 14 k-points) on 16 vCPUs (AMD EPYC), summing to 5.1 min.", "r²SCAN+rVV10 single point with band energies (16 atoms, 16 k-points, bands at 1 k-point): 12 s on 4 vCPUs (AMD EPYC).", "HSE06 single point with band energies (16 atoms, 16 k-points, bands at 2 k-points): 23 s on 16 vCPUs (AMD EPYC).", "HSE06 single point, 4 runs (cell with vacuum): from 42 s (32 atoms, 4 k-points) to 2.3 min (64 atoms, 2 k-points) on 16 vCPUs (AMD EPYC), summing to 6.0 min.", "Together these used 9.9 vCPU-hours.", "These runs were for 4 cuts of its faces together."]}}